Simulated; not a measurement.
{"formula": "Sc3AgN", "space_group": "Pm-3m", "property": "relaxed structure and formation energy", "method": {"name": "r²SCAN", "program": "dft", "known_error": "On compounds other than oxides and halides in our tests, it missed measured formation enthalpies by 0.06 eV per atom and volumes by 1.6% on average. Its competing phases and elements may have used any of our builds. Put on one zero, their energies agreed within 0.13 meV per atom in nine of ten, but about one magnetic run in fifty ended in another state."}, "notes": ["A learned potential took the relaxation's first steps, and DFT finished it. No distortion of lower symmetry was looked for, except any that an order of spins or orbitals brings, so the crystal may be unstable against one.", "The hull is built from a list of measured and predicted phases of these elements, in the same method. Most of those were relaxed by a learned potential and then loosely by DFT, which in a few left the potential's cell as it was.", "In our tests the cohesive energies of 22 transition metals missed by 0.4 eV per atom on average, and a compound carries its elements' errors in proportion.", "The states at the Fermi level are averaged over about 0.1 eV.", "The formation energy is relative to hcp Sc (ferromagnetic in r²SCAN, unlike the real metal; the moments lower that metal by about 40 meV per Sc atom), fcc Ag and N₂ molecules."], "caution": "Some of these results are doubtful; see the notes after them.", "structure": {"cell": {"a": 4.422}, "sites": [["Sc", "3c", 0, 0.5, 0.5], ["Ag", "1a", 0, 0, 0], ["N", "1b", 0.5, 0.5, 0.5]], "relaxed_in": "r²SCAN", "before_relaxation": {"source": "a calculated one from the Open Quantum Materials Database", "space_group": "Pm-3m", "cell": {"a": 4.432}, "sites": [["Sc", "3c", 0, 0.5, 0.5], ["Ag", "1a", 0, 0, 0], ["N", "1b", 0.5, 0.5, 0.5]]}}, "values": {"formation_energy_eV_per_atom": -0.998, "energy_above_hull_meV_per_atom": 26, "cohesive_energy_eV_per_atom": 4.95, "band_gap_eV": 0.0, "states_at_fermi_level_per_eV_per_atom": 0.7, "unenhanced_sommerfeld_coefficient_mJ_per_K2_per_mol_of_atoms": 1.64, "density_g_per_cm3": 4.93, "volume_Å3_per_atom": 17.29, "magnetic_order": "ferromagnetic", "kind_of_order_is_decided_in_this_method": true, "net_moment_μB_per_formula_unit": 1.17, "dimensions_of_bonding": 3, "is_polar": false, "nearest_neighbours_Å": {"Sc–N": 2.21, "Sc–Ag": 3.13}, "neighbours": {"Sc": "2 N at 2.21 Å (180° apart), 8 Sc at 3.13 Å and 4 Ag at 3.13 Å", "Ag": "12 Sc at 3.13 Å [cuboctahedron]", "N": "6 Sc at 2.21 Å [NSc₆ octahedron]"}, "lowest_mixture_of_other_formulas": [{"formula": "Sc2Ag", "space_group": "Fd-3m", "share_of_atoms": 0.48, "formation_energy_eV_per_atom": -0.195, "structure_is_from": "Alexandria"}, {"formula": "Sc6N5", "space_group": "C2/m", "share_of_atoms": 0.44, "formation_energy_eV_per_atom": -2.002, "structure_is_from": "Alexandria"}, {"formula": "ScAg", "space_group": "Pm-3m", "share_of_atoms": 0.08, "formation_energy_eV_per_atom": -0.266, "structure_is_from": "the Materials Project"}], "energy_above_that_mixture_meV_per_atom": -2}, "notes_on_the_results": {"notes": ["The crystal lies 26 meV per atom above another structure of this formula, one from OQMD in space group C2/m. That structure has a formation energy of −1.024 eV per atom and 17.1 Å³ per atom, and is listed with 10 atoms in its primitive cell. On its own mesh of k-points, that structure's gap is zero in r²SCAN.", "DFT often gives a metal weak moments that the real one lacks, so this one's may not be real."]}, "run_times": {"relaxation_and_ground_state": ["The learned potential PET-MAD, first guess at the structure, which DFT may not use (5 atoms): 10 s on 4 vCPUs (AMD EPYC).", "r²SCAN single point, 12 runs: from 7 s (5 atoms, 500 k-points, light settings) to 94 s (10 atoms, 432 k-points, spin-polarised, light settings) on 4 vCPUs (Intel Xeon), summing to 4.4 min.", "r²SCAN relaxation (5 atoms, 500 k-points, spin-polarised, 5 steps): 24 s on 4 vCPUs (Intel Xeon).", "r²SCAN single point with band energies (5 atoms, 11×11×11 k-mesh, bands at 118 k-points, spin-polarised): 19 s on 4 vCPUs (Intel Xeon).", "Together these used 21 vCPU-minutes."]}}